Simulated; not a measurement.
{"formula": "HfW2O8", "space_group": "P2_13", "property": "point defect", "of": {"defect": "F on O's site", "site": ["O", "4a", 0.4834, 0.4834, 0.4834]}, "method": {"name": "r²SCAN supercell at one k-point, searched from several starting structures in PBEsol, corrected for its size, and set against HSE06's band edges", "program": "VASP 6.6.1, with our DFT code for the band edges and the permittivity, and pydefect 0.10.1 for the correction"}, "notes": ["Only the nearest neighbours are listed, so longer bonds may be left out. In such a compound of W, HSE06's gap may be too wide as well as too narrow, and the levels' depths err with it. The edges' error also passes into the formation energies of charged states, and of those with a shallow or localised carrier.", "The remaining notes are on the crystal's structure and ground state.", "In a wide-gap oxide of Ti, V, Nb, Ta, Mo or W, the gap in r²SCAN is typically 0 to 15% below the measured edge of absorption, by our tests."], "caution": "Some of these results are doubtful; see the notes after them.", "values": {"host_band_gap_eV": 5.44, "stable_charges": [1, 0], "further_charges_may_be_stable": true, "transition_levels": [{"charges": "+1/0", "above_valence_band_eV": 4.06, "below_conduction_band_eV": 1.38}], "formation_energy_with_fermi_level_at_valence_band_top_eV": {"+1": -2.95, "0": 1.1}, "formation_energy_with_fermi_level_in_mid_gap_eV": -0.23, "growth_for_these_energies": {"favours_the_defect": "most", "chemical_potentials_from_elements_at_0_K_eV": {"F": -3.38, "O": -2.29}, "in_equilibrium_with": ["the phases into which the crystal would decompose, in its place", "solid HfO₂ from the Materials Project", "solid WO₃ from the Materials Project", "solid HfF₄ from the Materials Project", "solid W₉O₂₆ (structure by analogy)"]}, "unpaired_electrons": {"+1": 0, "0": 1}, "capture_of_a_carrier": {"charge_before": 0, "captures": "hole", "zero_phonon_line_eV": 4.06, "relaxation_energy_eV": 0.78, "mean_phonon_energy_meV": 102, "huang_rhys_factor": 7.7, "classical_barrier_to_nonradiative_capture_eV": 3.44, "emission_peak_if_radiative_eV": 3.28, "emission_width_at_300_K_eV": 0.68}}, "structure": {"cell": {"a": 9.171}, "sites": [["Hf", "4a", 0.2515, 0.2515, 0.2515], ["W", "4a", 0.5913, 0.5913, 0.5913], ["W", "4a", 0.8509, 0.8509, 0.8509], ["O", "4a", 0.4834, 0.4834, 0.4834], ["O", "4a", 0.7418, 0.7418, 0.7418], ["O", "12b", 0.038, 0.8069, 0.8178], ["O", "12b", 0.0446, 0.3028, 0.188]], "relaxed_in": "r²SCAN", "starting_structure": "a calculated one from the Materials Project"}, "ground_state": {"method": "r²SCAN", "program": "our DFT code", "energy_above_hull_meV_per_atom": 40, "magnetic_order": "none"}, "notes_on_the_results": {"notes": ["Charges from +1 to −1 were calculated, in a supercell of 88 atoms whose images lie 13.0 Å apart. There, at one mean-value k-point, away from Γ, VASP relaxed twelve defect structures with PBEsol, and then, with r²SCAN, the best at each charge that the defect held. A relaxation stops, often at its first step in the second functional, once it is predicted to gain under 4 meV more in the first or 8 meV in the second, and that gain is counted. One that runs out of steps may have up to 50 meV left. The size correction (after Kumagai and Oba) uses a static permittivity of 10.3. Of three sites it is on the one that is lowest at a charge of +1, by 0.60 and 1.21 eV in PBEsol. Its other charges were started only there, and on another site its levels may differ. Of the four sites that O has, only three were calculated.", "Aligned by the mean electrostatic potential, HSE06's valence-band top lies 0.69 eV below r²SCAN's, and its conduction-band bottom 0.42 eV above r²SCAN's, whose gap is 4.33 eV with the supercell's settings. These values leave out spin–orbit coupling, which narrows the ground state's gap by 0.07 eV. Unless it is said below, a deep level stays put while those edges move, so its depth changes by that edge's shift.", "It isn't clear whether one of its orbitals shifts with a band edge from r²SCAN to HSE06, which leaves its acceptor level (between 4.61 and 5.44 eV above the valence-band top) unsettled.", "At a charge of +1, it has 1 W at 1.88 Å, where O had 1 W at 1.71 Å. At a charge of 0, with one unpaired electron and 62% of the atoms' spin on one W, it has 1 W at 1.92 Å, where O had 1 W at 1.71 Å.", "These energies put the crystal 40 meV per atom above its competing phases of other formulas, so it is taken as level with them, which narrows the chemical potentials' range or fixes them.", "At a charge of 0 the defect can capture a hole from the valence-band top, which frees 4.06 eV. The atoms then move, by 1.9 amu^½ Å in mass-weighted distance, and give 0.78 eV to phonons, so the emission peaks at 3.28 eV. Of that relaxation, 0.30 eV is the correction for the cell's size, mostly for the ions' polarisation beyond it. The motion and its forces are only those within the cell. By the forces that set off that motion, the phonons' mean energy is 102 meV, and so the Huang–Rhys factor is 7.7. That makes the band 0.66 eV wide at half its height in the cold, and 0.68 eV at 300 K. The two states' parabolas cross 3.4 eV up, which is the classical barrier to capture without light. Any error in HSE06's gap passes into these energies. Stiff modes rule the phonons' mean energy, so the Huang–Rhys factor is a lower bound. The hole is taken from its band's edge, though by this method it first traps itself in this crystal, by 1.05 eV, which would lower the zero-phonon line by as much. In our tests in GaN, this method's emission peaks were 0.15 to 0.9 eV too low.", "At a charge of −1 the extra electrons spread widely from each of the search's usual starting structures that settled in PBEsol, whose conduction band lies too low. So three distorted starting structures were relaxed again at a k-point where that band lies 0.13 eV higher. None gave a settled structure with those electrons localised in the gap. A DX centre isn't ruled out.", "These numbers aren't settled, and are only for information. With the Fermi level at the valence-band top, the formation energy came out at 6.56 eV at a charge of −1.", "F₂ and O₂ are taken as no richer than at 1000 K and 1 bar, and all else is at 0 K. With the Fermi level less than 2.95 eV above the valence-band top its energy is below zero, so it would form until it had pushed the Fermi level back."], "on_the_method": {"known_error": "Twenty donors' levels were 0.15 eV from measured ones on average, but the seven deeper than 0.1 eV were 0.4 off and the worst 1.4; formation energies were 0.5 eV off for Schottky and Frenkel pairs, nearly all in halides, and a like calculation of neutral oxygen vacancies was 0.8 eV off."}}, "run_times": {"this_property": ["Our DFT code, HSE06 single point with band energies (44 atoms, 2×2×2 k-mesh, bands at 1 k-point): 3.5 min on 16 vCPUs (AMD EPYC).", "Our DFT code, r²SCAN single point with band energies (44 atoms, 32 k-points, bands at 4 k-points): 16 s on 16 vCPUs (AMD EPYC).", "Our DFT code, r²SCAN DFPT Γ-point phonons, permittivity and Born charges with their ground state (44 atoms, 3×3×3 k-mesh, further k-points of its own for the field's response): 4.9 min on 16 vCPUs (AMD EPYC).", "pydefect, finite-size charge corrections, 14 runs: 1 to 4 s each on 4 vCPUs, summing to 34 s.", "Its runs, timed or not, include those on the perfect crystal, and any on an element, but not those behind its hull of competing phases."]}}